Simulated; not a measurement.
{"formula": "Rb2PbU3O12", "space_group": "R-3m", "property": "Bader charges", "method": {"name": "r²SCAN, with Bader's analysis of the density", "program": "our DFT code", "known_error": "In our tests on over 100 crystals, our DFT code's and VASP's mean charges of an element differed by 0.01 e in the median, and by about 0.3 e at most, in perchlorates, where our DFT code's match a calculation with all the electrons."}, "notes": ["A Bader charge is not an oxidation state: in a salt it's usually smaller, and in an alloy it also counts how the atoms share the space.", "Our own script averages the atoms' charges, and gives any maximum of the density on a bond between two like atoms of a non-metal or metalloid to those atoms.", "The values leave out spin–orbit coupling.", "The remaining notes are on the crystal's structure and ground state.", "Where empty 5f levels set the gap, that in r²SCAN can be far narrower than a hybrid functional's, and we haven't tested it against measurement.", "With spin–orbit coupling a gap in r²SCAN is usually too narrow, so it needn't be nearer the real one than the gap without."], "values": {"mean_charges_e": {"Rb": 0.94, "Pb": 2.21, "U": 3.03, "O": -1.1}, "mean_basin_volumes_Å3": {"Rb": 33.2, "Pb": 13.9, "U": 14.3, "O": 17.7}}, "structure": {"cell": {"a": 7.956, "c": 18.795}, "sites": [["Rb", "6c", 0, 0, 0.3786], ["Pb", "3a", 0, 0, 0], ["U", "9d", 0.5, 0, 0.5], ["O", "18h", 0.1273, 0.8727, 0.1856], ["O", "18h", 0.1308, 0.8692, 0.9363]], "relaxed_in": "r²SCAN", "starting_structure": "a calculated one from the Alexandria database"}, "ground_state": {"method": "r²SCAN", "program": "our DFT code", "energy_above_hull_meV_per_atom": 47, "magnetic_order": "none"}, "notes_on_the_results": {"notes": ["The basins leave out 2% of the cell, where the density is under 0.001 electrons per bohr³."]}, "run_times": {"this_property": ["Our DFT code, r²SCAN single point with Bader charges (18 atoms, 5×5×5 k-mesh): 57 s on 4 vCPUs (Intel Xeon)."]}}